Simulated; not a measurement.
{"formula": "WPt14Cu", "space_group": "P4/mmm", "property": "plasma frequency and Fermi velocity", "method": {"name": "r²SCAN", "program": "The DFT code and BoltzTraP2 26.3.1", "known_error": "In our tests on 28 metals, its plasma frequencies missed the measured ones by 13% in the median and were mostly too high, most of all in the magnets Fe and FeSn, at 1.7 and 2.6 times the measured."}, "notes": ["BoltzTraP2 interpolated the bands from 3672 irreducible k-points. The sums over the Fermi surface are at 300 K, without spin–orbit coupling. The plasma frequency is Drude's, unscreened. All electrons are taken to have one mean free path λ, which isn't calculated. Correlations that make electrons heavier are left out."], "values": {"plasma_frequency_eV": 4.51, "rms_fermi_velocity_1e5_m_per_s": 3.2, "resistivity_times_mean_free_path_1e-16_ohm_m2": 8.98, "lowest_plasma_frequency_eV": 3.72, "highest_plasma_frequency_eV": 4.85, "resistivity_times_mean_free_path_along_best_axis_1e-16_ohm_m2": 8.17, "resistivity_times_mean_free_path_along_worst_axis_1e-16_ohm_m2": 11.2}, "structure": {"cell": {"a": 5.542, "c": 7.855}, "sites": [["W", "1a", 0, 0, 0], ["Pt", "1b", 0, 0, 0.5], ["Pt", "1d", 0.5, 0.5, 0.5], ["Pt", "2e", 0, 0.5, 0.5], ["Pt", "2f", 0, 0.5, 0], ["Pt", "8r", 0.249, 0.249, 0.2414], ["Cu", "1c", 0.5, 0.5, 0]], "relaxed_in": "r²SCAN", "starting_structure": "a calculated one from the Alexandria database"}, "ground_state": {"method": "r²SCAN", "program": "dft", "energy_above_hull_meV_per_atom": 25, "magnetic_order": "none"}, "notes_on_the_results": {"notes": ["The plasma frequency is 4.85 eV in the ab plane and 3.72 along c, with a root mean square of 4.51. On their own k-mesh, these sums have 1.14 states per eV and atom at the Fermi level.", "The resistivity times λ is 8.17 × 10⁻¹⁶ Ω m² in the ab plane and 11.2 along c, with a harmonic mean of 8.98."]}, "run_times": {"this_property": ["r²SCAN single point with band energies, 19 runs (16 atoms, 245 k-points): from 9 s (bands at 100 k-points) to 70 s (bands at 320 k-points) on 16 vCPUs, summing to 13 min.", "BoltzTraP2, band interpolation and Boltzmann transport, 5 runs (16 atoms, 19 bands): from 4 s (40 irreducible k-points) to 19 s (1,404 irreducible k-points) on 4 vCPUs (Intel Xeon), summing to 45 s.", "BoltzTraP2, band interpolation and Boltzmann transport (16 atoms, 19 bands, 3,672 irreducible k-points): 71 s on 32 vCPUs (AMD EPYC).", "Together these used 4.1 vCPU-hours."]}}